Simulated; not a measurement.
{"formula": "C12H12GdNaO12", "space_group": "C222_1", "property": "refractive index and optical absorption", "method": {"name": "r²SCAN+rVV10 by independent particles, moved to HSE06's gap, without excitons, local fields, phonons or spin–orbit coupling", "program": "dft", "known_error": "We have no test on magnets, and in our tests on 54 other crystals with direct gaps over 1.2 eV, it missed the refractive index measured below the gap by 3% on average."}, "notes": ["In a magnet one shift for all transitions is crude, and those within an ion's own shell, which colour many such crystals, are missing. Local fields would lower the index and the absorption most for light polarised perpendicular to its layers. In our tests on four layered semiconductors, that index less the one within the layers was 0.2 to 0.6 too high, so a large birefringence may be half the real one, and a small one many times too small or of the wrong sign. r²SCAN+rVV10 misplaces the f levels of Gd, so the transitions from or to them are unreliable.", "The onsets share the error of HSE06's gap. In our tests on 150 semiconductors to which it gave 1 to 4 eV, HSE06 missed the measured gap by 0.3 eV on average, and was up to about 1 eV too narrow in ionic ones.", "Coordinates of k are in the reciprocal axes of the conventional cell.", "The remaining notes are on the crystal's structure and ground state.", "The gap in r²SCAN+rVV10 is typically 20 to 30% too narrow, by our tests.", "r²SCAN+rVV10 can choose the wrong magnetic order, or give one to a crystal that really has none."], "caution": "The crystal's structure or ground state is in some doubt; see the notes after the results.", "structure": {"cell": {"a": 6.807, "b": 30.394, "c": 7.455}, "sites": [["Na", "4b", 0, 0.1405, 0.25], ["Gd", "4b", 0, 0.6949, 0.25], ["H", "8c", 0.1192, 0.104, 0.5963], ["H", "8c", 0.1121, 0.3488, 0.3784], ["H", "8c", 0.1083, 0.0992, 0.9116], ["H", "8c", 0.2225, 0.2899, 0.2281], ["H", "8c", 0.1858, 0.0502, 0.2387], ["H", "8c", 0.1858, 0.0316, 0.7648], ["C", "4b", 0, 0.4144, 0.25], ["C", "4b", 0, 0.4634, 0.25], ["C", "4b", 0, 0.5548, 0.25], ["C", "4b", 0, 0.6036, 0.25], ["C", "8c", 0.0915, 0.2857, 0.3114], ["C", "8c", 0.106, 0.2425, 0.4129], ["C", "8c", 0.1773, 0.4865, 0.2581], ["C", "8c", 0.1778, 0.468, 0.7434], ["O", "8c", 0.0093, 0.1009, 0.5149], ["O", "8c", 0.0403, 0.2416, 0.5693], ["O", "8c", 0.0789, 0.3202, 0.4394], ["O", "8c", 0.1596, 0.3942, 0.2816], ["O", "8c", 0.1616, 0.3755, 0.7506], ["O", "8c", 0.1795, 0.2098, 0.3331]], "relaxed_in": "r²SCAN+rVV10", "starting_structure": "a measured one from the Crystallography Open Database"}, "values": {"refractive_index_at_long_wavelengths": 1.68, "electronic_permittivity": 2.83, "refractive_index_at_589_nm": 1.72, "refractive_index_at_589_nm_by_polarisation": {"along a": 1.73, "along b": 1.83, "along c": 1.59}, "birefringence_at_long_wavelengths": 0.204, "birefringence_at_589_nm": 0.242, "abbe_number": 25, "onset_of_direct_absorption_at_1_per_μm_eV": 4.48, "onset_above_band_gap_eV": 0.7, "onset_of_direct_absorption_at_10_per_μm_eV": 4.53, "direct_absorption_at_589_nm_per_μm": 0, "efficiency_of_an_ideal_solar_cell_0.5_μm_thick_by_direct_absorption_percent": 0.0}, "ground_state": {"method": "r²SCAN+rVV10", "program": "dft", "energy_above_hull_meV_per_atom": 136, "magnetic_order": "ferromagnetic", "kind_of_order_is_decided_in_this_method": false}, "notes_on_the_results": {"notes": ["Every transition is moved up by 0.73 eV, which makes the least direct gap 3.78 eV, as in HSE06. That is also its band gap.", "The transition across r²SCAN+rVV10's least direct gap, at the zone-boundary point k = (0, 1, 0), is weak: its Kane energy 2|p|²/m is 0.01 eV, as a mean over polarisations (0.00 along a, 0.00 along b and 0.04 along c). That is summed over the 2 transitions within about 0.03 eV of the lowest. The first transition at that point whose mean Kane energy is 1 eV or more lies 0.75 eV higher.", "Direct absorption that is under 1 per μm, but can still matter in a thick piece, begins at the least direct gap of 3.78 eV.", "Some polarisation reaches 1 per μm at 4.48 eV, and at 5.47 eV all of them do, a spread of 1.00 eV. By axis, it is first reached at 4.48 eV along a, 4.48 eV along b and 5.47 eV along c.", "Up to 11 eV, the mean ε₂, smoothed by 0.1 eV, has 5 peaks, of which the lowest in energy and the most prominent are 4.3 at 4.8 eV, 3.1 at 6.3 eV, 1.6 at 7.7 eV and 1.4 at 8.6 eV.", "The remaining notes are on the crystal's structure and ground state.", "The magnetic order is undecided, since the lowest states are too close to rank with confidence."]}, "run_times": {"this_property": ["HSE06 single point with band energies (76 atoms, 9 k-points, bands at 5 k-points, spin-polarised): 72 s on 32 vCPUs (AMD EPYC).", "r²SCAN+rVV10 single point with independent-particle optics (76 atoms, 48 k-points, 24-point k-mesh for the optics, 375 bands, k·p interpolation between the k-points, spin-polarised): 2.8 min on 16 vCPUs (AMD EPYC).", "r²SCAN+rVV10 single point with independent-particle optics (76 atoms, 48 k-points, 1 k-point for the optics, 131 empty bands, spin-polarised): 3.8 min on 16 vCPUs (AMD EPYC).", "Together these used 2.4 vCPU-hours."]}}